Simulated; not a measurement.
{"fragment": "I", "formula": "I", "face": "RuAl(100)", "about": "Part of a network of reactions for the thermal atomic layer deposition of RuAl on itself. The slab was cut from the crystal at rev-vdW-DF2's lattice (a = 2.993 Å), and is 8.8 Å thick, with its lowest 57% of atoms held and Al outermost. In rev-vdW-DF2 it had the lowest surface energy of 8 endings of 5 low-index faces that aren't polar, each in its smallest cell, at chemical potentials midway between those of the film's equilibria with its two neighbouring solids. In rev-vdW-DF2's tests of this slab with Cl, CO and an adatom, a finer k-mesh than the energies' moved an energy of adsorption by up to 0.02 eV (0.9%), a wider cell (where the site was the same) by 0.02 eV (0.9%), and more held layers by 0.02 eV (1.2%), where the percentages are of those energies' mean size.", "method": "Plane-wave PAW DFT. rev-vdW-DF2 made the structures and vibrations, from starts that learned potentials proposed, and r²SCAN+rVV10, optB88-vdW and RPBE are single points on those structures. optB88-vdW is close kin to rev-vdW-DF2, so their agreement shows little, and RPBE has no dispersion, so it binds large fragments too weakly. A star marks what is adsorbed. Each fragment is alone in its cell on a clean face, where a film that grows is crowded and rough. Energies are electronic, with no zero-point energy unless they say so. The slab is Al48Ru36, with its lowest 48 atoms held, in a cell of 1.07 nm² by 25 Å, with a dipole correction. Its k-mesh is 2×2 shifted for structures and 3×3 for energies, which are extrapolated from a Gaussian smearing of 0.2 eV. Each energy had a search for lower electronic states. rev-vdW-DF2's also tested for a magnet, and the other methods have spin only where it found one. Free molecules and solids were relaxed in rev-vdW-DF2 too, in cells and meshes of their own, and each method has one cutoff for them and the slab. Atoms count as bonded within 1.22 times the sum of their covalent radii plus 0.1 Å, and hollows of different stacking aren't told apart. Wavenumbers are with the slab held still, so by the reduced mass the stretch of a bond to one of its atoms is too low, by up to about half where that atom is much the lighter.", "search": "The learned potential PET-MAD relaxed 32 starts, which were made by docking it at random sites. Another learned potential relaxed 48 more starts. DFT relaxed 2 of the proposed structures.", "known_errors": ["Against 9 binding energies of H, O and small molecules on Ru, Rh and Ir, derived from measurements, the mean absolute error was 0.33 eV (29% of the mean size) in rev-vdW-DF2, 0.49 (43%) in r²SCAN+rVV10, 0.33 (29%) in optB88-vdW and 0.29 (25%) in RPBE. In rev-vdW-DF2, all of them were too strong. RPBE's error is mostly that of NH₃ and two alkanes, which it binds too weakly or not at all. In rev-vdW-DF2, 7 differences between them of over 0.2 eV (0.61 on average) were 25% off, and 100% had the right sign. So rev-vdW-DF2 missed our pass mark (0.2 eV and 25%, with differences under 50% off and 85% right in sign). Trends between faces are barely tested. No measured case had a halogen, a precursor or a large ligand, or was on Mo or a compound.", "A random 75 early fragments were searched again, about three times as hard and from another seed. In rev-vdW-DF2 that found a state over 0.1 eV lower (3% of a mean formation energy) in 6 of them, by at most 0.8 eV. The larger ones among them had had about 50 to 65 starts on PET-MAD, where later ones have 112."], "adsorption_energy_eV": {"reaction": "I(g) → I*", "unpaired_electrons_in_the_gas": 1, "rev-vdW-DF2": -3.11, "r²SCAN+rVV10": -3.1, "optB88-vdW": -3.16, "RPBE": -2.76, "range": "0.40 eV, 13% of their mean size (0.06 eV without RPBE)", "signs": "agree"}, "formation_energy_eV": {"reaction": "HI(g) → I* + 0.5 H2(g)", "rev-vdW-DF2": -1.99, "r²SCAN+rVV10": -2.01, "optB88-vdW": -2.08, "RPBE": -1.73, "range": "0.35 eV, 18% of their mean size (0.09 eV without RPBE)", "signs": "agree"}, "desorption": {"about": "Whole, by detailed balance with an ideal gas, assuming that every collision sticks with no barrier, on 15 sites a nm². It may react sooner. The adsorbate's atoms vibrate harmonically on a rigid slab, with imaginary modes and those under 50 cm⁻¹ raised to that, which understates the entropy of what is loosely bound.", "°C": [200, 300, 400], "rev-vdW-DF2_zero_point_change_on_adsorbing_eV": 0.01, "free_energy_of_adsorption_at_10_Pa_eV": {"rev-vdW-DF2": [-2.13, -1.93, -1.73], "r²SCAN+rVV10": [-2.12, -1.92, -1.71], "optB88-vdW": [-2.17, -1.97, -1.77], "RPBE": [-1.78, -1.57, -1.37]}, "log10_rate_constant_per_s": {"rev-vdW-DF2": [-18.8, -13.1, -9.1], "r²SCAN+rVV10": [-18.7, -13.0, -9.1], "optB88-vdW": [-19.3, -13.5, -9.5], "RPBE": [-15.1, -10.0, -6.5], "range": [4.2, 3.5, 3.0], "range_without_RPBE": [0.6, 0.5, 0.4]}}, "in_rev-vdW-DF2": {"bonded": "I to 1 Al", "bonds_to_the_slab_Å": {"I1–Al(s)": [2.65]}, "bader_charge_e": -0.78, "work_function_eV": {"clean": 3.36, "with_it": 4.23}, "largest_move_of_a_slab_atom_Å": 0.2, "wavenumbers_cm-1": "19 19 114", "poses_and_their_eV_above_it_on_the_structures_mesh": [["I to 1 Al", 0.0], ["I to 2 Al", 0.01]], "structure_Å": "I1 0.00 0.00 2.84; Al(s) 0.00 0.00 0.20"}, "run_times": ["a search for a fragment's poses with the learned potential PET-MAD (85 atoms): 62 s on 16 vCPUs (AMD EPYC).", "relaxations with a learned potential, and not DFT (85 atoms): 2 s on one shared H100.", "rev-vdW-DF2 relaxation of a slab, 3 runs (84 to 85 atoms): 28 to 71 s each on 16 vCPUs (AMD EPYC).", "rev-vdW-DF2 single point on a slab, with a search for lower electronic states, 4 runs (84 to 85 atoms): 19 to 280 s each on 16 vCPUs (AMD EPYC).", "r²SCAN+rVV10 single point on a slab, with a search for lower electronic states, 2 runs (84 to 85 atoms): 89 to 139 s each on 16 vCPUs (AMD EPYC).", "optB88-vdW single point on a slab, with a search for lower electronic states, 2 runs (84 to 85 atoms): 42 to 56 s each on 16 vCPUs (AMD EPYC).", "RPBE single point on a slab, with a search for lower electronic states, 2 runs (84 to 85 atoms): 21 to 39 s each on 16 vCPUs (AMD EPYC).", "rev-vdW-DF2 force constants of an adsorbate by finite differences in the DFT code (85 atoms): 82 s on 16 vCPUs (AMD EPYC)."]}